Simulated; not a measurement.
{"formula": "Sc6GeAs2Te3", "space_group": "C2/m", "property": "optical response and colour of a metal", "method": {"name": "r²SCAN", "program": "dft", "known_error": "In our tests on 21 metals, its reflectance near 633 nm missed the measured one by 4 percentage points in the median, but by 19 to 28 in copper, TiN and AuAl₂, and in an earlier test by 38 in VN."}, "notes": ["The spectrum is that of independent particles, without local fields or spin–orbit coupling. The free electrons' damping isn't calculated, but taken as 0.1 eV. The transitions between bands are smeared by 0.1 eV, and their lifetimes, which would smooth peaks and dips, are left out.", "A reflectance is a flat surface's at normal incidence, and the colour is that of its mirror reflection in daylight. They and ε are means over polarisations. The film is free-standing and has that mean ε, and the sunlight is AM1.5G. The sphere is far smaller than the wavelength, and a value for a range is a mean over photon energy.", "The lowest plasmon is taken as the first energy at which ε₁ rises through zero with an ε₂ under 2, or under 5 if that zero is sharp. The strongest peak of energy loss can lie far higher. Over 8 eV ε₁ often grazes zero, so the plasmon can be many eV wide, and another zero could have counted. Its energy hasn't been tested against measurement."], "structure": {"cell": {"a": 17.637, "b": 3.993, "c": 8.114, "beta": 104.54}, "sites": [["Sc", "4i", 0.1576, 0, 0.1008], ["Sc", "4i", 0.1743, 0, 0.5646], ["Sc", "4i", 0.4936, 0, 0.7707], ["Ge", "2a", 0, 0, 0], ["As", "4i", 0.3332, 0, 0.666], ["Te", "2c", 0, 0, 0.5], ["Te", "4i", 0.3323, 0, 0.167]], "relaxed_in": "r²SCAN", "starting_structure": "a calculated one from the Alexandria database"}, "values": {"unscreened_plasma_energy_of_free_electrons_eV": 3.43, "least_unscreened_plasma_energy_over_polarisations_eV": 2.64, "polarisation_of_plasmon_and_onset": "in the direction in which the crystal conducts best", "lowest_plasmon_eV": 16.79, "interband_onset_eV": null, "reflectance_percent": {"450 nm": 35, "550 nm": 36, "633 nm": 38, "650 nm": 38}, "permittivity_at_633_nm": {"ε1": 7.3, "ε2": 11}, "interband_ε2": {"0.5 eV": 1.2, "0.75 eV": 1.1, "1 eV": 3.3, "1.25 eV": 9.0, "1.5 eV": 10, "2 eV": 11, "3 eV": 10, "5 eV": 8.8}, "colour_CIELAB": {"L*": 67, "a*": 2, "b*": 1, "C*": 2}, "sunlight_absorbed_by_an_opaque_piece_percent": 61, "daylight_through_a_10_nm_film_percent": 40, "width_of_hyperbolic_range_eV": 0.15, "absorption_of_a_small_sphere_in_water_um2_per_um3": {"400 to 700 nm": 13, "700 to 1350 nm": 6.1}, "mean_interband_ε2_from_800_to_2500_nm": 4.9}, "ground_state": {"method": "r²SCAN", "program": "dft", "energy_above_hull_meV_per_atom": 22, "magnetic_order": "none"}, "notes_on_the_results": {"notes": ["The free electrons' plasma energy is 3.43 eV (3.8 along b, 3.7 at 49° from a and 2.6 at 34° from c). The plasmon is given for light polarised in the direction in which the crystal conducts best. That polarisation's ε₁ first rises through zero at 0.92 eV, but with an ε₂ of 5.5 that is too damped to count as a plasmon. The lowest zero that is sharp, or has little loss, is the plasmon at 16.79 eV.", "Up to 8 eV, the mean ε₂ of the transitions between bands has local peaks of 11 at 1.9 eV and 12 at 4.2 eV. For light polarised in the direction in which the crystal conducts best, the ε₂ of the transitions between bands is already over 1 at 0.3 eV, the lowest energy that is looked at, so no onset is given. But it falls under 1 higher up. Counting only energies below 5 eV, it stays there longest from 0.32 eV, and that stretch ends at 0.71 eV. A clear window, in which it stays under 1 just above the plasmon, is looked for only where the plasmon lies under 5 eV.", "At 633 nm, depending on the polarisation, the reflectance runs from 37 to 39%, a contrast of 2 points.", "Between 0.5 and 5 eV, a small sphere of it in water absorbs with its most prominent peak at 0.86 eV, where its cross-section for each volume is 14 μm² per μm³ and ε is −3.6 + 4.1i for the polarisation that absorbs most. By 5 eV that cross-section has risen further, to 55. The sphere's plasmon needs ε₁ near −3.5 and a small ε₂.", "From 0.69 eV to 0.84 eV the crystal is hyperbolic: ε₁ is negative for one polarisation and positive for another, and in both larger in size than ε₂. The loss matters least at 0.74 eV, where ε is −11 + 4.8i at 48° from a and 5.0 + 2.2i at 34° from c. Its lower end is set by the positive ε₁, and just beyond it ε is 2.1 + 2.6i at 34° from c. Its upper end is set by the negative ε₁, and just beyond it ε is −4.2 + 4.2i at 47° from a."]}, "run_times": {"this_property": ["r²SCAN single point with independent-particle optics (12 atoms, 240 k-points, 120-point k-mesh for the optics, 188 bands, k·p interpolation between the k-points): 58 s on 16 vCPUs (AMD EPYC)."]}}